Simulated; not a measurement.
{"formula": "Mn4CuAl5", "space_group": "P4/mmm", "property": "magnetic ground state among collinear orders", "method": {"name": "r²SCAN", "program": "dft", "known_error": "On metals of V to Ni other than oxides and halides in our tests, it told rightly whether a magnet has a net moment or is an antiferromagnet in 82 of 96, made strong magnets' net moments 14% too large on average, and gave moments to 13 of 22 that have no magnetic order. Its competing phases and elements may have used any of our builds. Put on one zero, their energies agreed within 0.13 meV per atom in nine of ten, but about one magnetic run in fifty ended in another state."}, "notes": ["The moments are spins alone, and a site's is that within a sphere whose radius is about 0.4 of its atom's shortest bond.", "A label such as Mn1 counts that element's sites, in the structure's order.", "Plain r²SCAN's moments in the antiferromagnetic metals that we tested were about right where the measured ones are large, but 1 to 2 μB too high where those are about 2 μB or less. Plain r²SCAN also gives moments, small or large, to many metals that have no magnetic order.", "r²SCAN's large moments on Mn made several metals' volumes over 5% too large in our tests."], "caution": "Some of these results are doubtful; see the notes after them.", "structure": {"cell": {"a": 2.793, "c": 17.518}, "sites": [["Mn", "2g", 0, 0, 0.1949], ["Mn", "2g", 0, 0, 0.3985], ["Cu", "1a", 0, 0, 0], ["Al", "1d", 0.5, 0.5, 0.5], ["Al", "2h", 0.5, 0.5, 0.0946], ["Al", "2h", 0.5, 0.5, 0.2967]], "relaxed_in": "r²SCAN", "starting_structure": "a calculated one from the Alexandria database"}, "values": {"magnetic_order": "antiferromagnetic", "kind_of_order_is_decided_in_this_method": true, "net_moment_μB_per_formula_unit": 0.0, "site_moments_μB": {"Mn1": [3.13, -3.13], "Mn2": [3.15, -3.15], "Al2": [0.06, -0.06]}, "list_of_orders": [{"order": "the ground state's order (spins opposed in none of the Mn1–Mn1 pairs at 2.75 Å, all of the Mn2–Mn2 pairs at 3.57 Å, all of the Mn1–Mn2 pairs at 3.58 Å and all of the Mn1–Mn1 pairs at 6.91 Å)", "energy_meV_per_magnetic_atom": -34}, {"order": "spins opposed in none of the Mn1–Mn1 pairs at 2.75 Å, all of the Mn2–Mn2 pairs at 3.57 Å, all of the Mn1–Mn2 pairs at 3.58 Å and none of the Mn1–Mn1 pairs at 6.91 Å", "energy_meV_per_magnetic_atom": -17.9}, {"order": "spins opposed in none of the Mn1–Mn1 pairs at 2.75 Å, all of the Mn2–Mn2 pairs at 3.57 Å, half of the Mn1–Mn2 pairs at 3.58 Å and none of the Mn1–Mn1 pairs at 6.91 Å", "energy_meV_per_magnetic_atom": -16.9}, {"order": "parallel spins", "energy_meV_per_magnetic_atom": 0}, {"order": "spins opposed in all of the Mn1–Mn1 pairs at 2.75 Å, none of the Mn2–Mn2 pairs at 3.57 Å, none of the Mn1–Mn2 pairs at 3.58 Å and all of the Mn1–Mn1 pairs at 6.91 Å", "energy_meV_per_magnetic_atom": 86}]}, "ground_state": {"method": "r²SCAN", "program": "dft", "energy_above_hull_meV_per_atom": 1}, "notes_on_the_results": {"notes": ["By their coarse meshes of k-points, the list's energies can be several meV off.", "Spins are parallel out to 2.79 Å, and opposed in all of the Mn2–Mn2 pairs at 3.56 Å and in all of the Mn1–Mn2 pairs at 3.57 Å. The spins form alternating (001) layers, 3.6 to 6.8 Å apart.", "This is the lowest state found from 27 collinear starts. The list's distances and energies, per Mn, are from rougher runs with fewer k-points, on the structure relaxed from parallel spins. With the two compared states relaxed and with the full k-points, this state lies 41 meV per Mn below parallel spins. The list leaves out further states, from −16.5 up."]}}